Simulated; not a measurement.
{"formula": "Sr2InRuO6", "space_group": "C2/m", "property": "band gap", "method": {"name": "HSE06, without phonons or spin–orbit coupling", "program": "dft", "known_error": "In our one test on a magnet of a 4d or 5d metal HSE06's gap was about 2 eV wider than the measured one, and in 44 magnetic insulators of 3d metals it missed by 0.7 eV on average."}, "notes": ["Whether the gap is direct is judged in the zone of the magnetic cell, which is twice as large as the crystal's primitive cell and folds its bands.", "Excitations within a partly filled d shell can absorb light far below this gap.", "HSE06 with spin–orbit coupling isn't set up here for magnets.", "Spin–orbit coupling, which is left out, may change this gap.", "The remaining notes are on the crystal's structure and ground state.", "r²SCAN can choose the wrong magnetic order, or give one to a crystal that really has none."], "caution": "The crystal's structure or ground state is in some doubt; see the notes after the results.", "structure": {"cell": {"a": 9.804, "b": 5.669, "c": 5.749, "beta": 125.32}, "sites": [["Sr", "4i", 0.2485, 0, 0.7411], ["In", "2a", 0, 0, 0], ["Ru", "2d", 0, 0.5, 0.5], ["O", "4i", 0.2624, 0, 0.1879], ["O", "8j", 0.0411, 0.2593, 0.3043]], "relaxed_in": "r²SCAN", "starting_structure": "a calculated one, made by putting other elements into a structure from the Materials Project or the Crystallography Open Database and relaxing it with the learned potential PET-OMat"}, "values": {"band_gap_eV": 2.59, "gap_type": "indirect", "least_direct_gap_eV": 2.66, "band_gap_with_spin_orbit_eV": null}, "ground_state": {"method": "r²SCAN", "program": "dft", "energy_above_hull_meV_per_atom": 0, "band_gap_eV": 1.34, "magnetic_order": "antiferromagnetic"}, "notes_on_the_results": {"notes": ["The remaining notes are on the crystal's structure and ground state.", "The ground state leaves out spin–orbit coupling, which is strong on Ru, and can change or remove the moments, and with them the order and any gap."]}, "run_times": {"this_property": ["HSE06 single point with band energies (20 atoms, 36 k-points, bands at 8 k-points, spin-polarised): 54 s on 16 vCPUs (AMD EPYC)."]}}